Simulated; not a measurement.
{"step": "SiHF3* → SiF3* + H*", "face": "IrSi(011)", "about": "Part of a network of reactions for the thermal atomic layer deposition of IrSi on itself. The slab was cut from the crystal at rev-vdW-DF2's lattice (a = 5.556, b = 3.295, c = 6.265 Å), and is 7.4 Å thick, with its lowest 50% of atoms held and Si outermost. In rev-vdW-DF2 it had the lowest surface energy, by only 1 to 3%, of 38 endings of 9 low-index faces that aren't polar, each in its smallest cell, at chemical potentials midway between those of the film's equilibria with its two neighbouring solids. In rev-vdW-DF2's tests of this slab with Cl, CO and an adatom, a finer k-mesh than the energies' moved an energy of adsorption by up to 0.03 eV (1.6%), and more held layers by 0.07 eV (4.1%), where the percentages are of those energies' mean size.", "method": "Plane-wave PAW DFT in our DFT code. rev-vdW-DF2 made the structures and vibrations, from starts that learned potentials proposed, and r²SCAN+rVV10, optB88-vdW and RPBE are single points on those structures. optB88-vdW is close kin to rev-vdW-DF2, so their agreement shows little, and RPBE has no dispersion, so it binds large fragments too weakly. A star marks what is adsorbed. Each fragment is alone in its cell on a clean face, where a film that grows is crowded and rough. Energies are electronic, with no zero-point energy unless they say so. The slab is Ir48Si48, with its lowest 48 atoms held, in a cell of 1.57 nm² by 25 Å, with a dipole correction. Its k-mesh is 2×2 shifted for structures and 2×2 shifted for energies, which are extrapolated from a Gaussian smearing of 0.2 eV. Each energy had a search for lower electronic states. rev-vdW-DF2's also tested for a magnet, and the other methods have spin only where it found one. Wavenumbers are with the slab held still, so by the reduced mass the stretch of a bond to one of its atoms is too low, by up to about half where that atom is much the lighter. Reactants and products are each at their lowest found, and apart, from runs that aren't among those timed here. For a metal complex that any cycle doses, a whole silane, H2, O2, O3 and N2O, that is only among the forms in which it lands from the gas. Free molecules and solids were relaxed in rev-vdW-DF2 too, in cells and meshes of their own, and each method has one cutoff for them and the slab. Atoms count as bonded within 1.22 times the sum of their covalent radii plus 0.1 Å, and hollows of different stacking aren't told apart.", "search": "The learned potential PET-MAD began 18 scans and 40 guesses with the bonds half made, and refined the lowest, which it also tried at 24 other places. Another learned potential climbed from 32 copies of the lowest tops. DFT tried 3 of the lowest paths, and a lower one may exist. Moves between sites and conformers are taken to be faster than the step. One calculator jumped between all these structures, which is the likely cause of any warning on its trajectory's energy.", "known_errors": ["Against 15 barriers of small molecules on Ru, Rh, Ir and NiAl, derived from measurements (three are those of functionals that match molecular beams, one of them RPBE), the mean absolute error was 0.41 eV (46% of the mean size) in rev-vdW-DF2, 0.50 (55%) in r²SCAN+rVV10, 0.35 (39%) in optB88-vdW and 0.16 (18%) in RPBE. On average rev-vdW-DF2 put the 7 from the gas 0.56 eV (77%) too low, the 5 splittings on the surface 0.29 eV (31%) too low and the 3 recombinations 0.28 eV (22%) too high. In rev-vdW-DF2, 29 differences between them of over 0.2 eV (0.87 on average) were 58% off, and 86% had the right sign. So rev-vdW-DF2 missed our pass mark (0.2 eV and 25%, with differences under 50% off and 85% right in sign). RPBE met it. Trends between faces are barely tested. No measured case had a halogen, a precursor or a large ligand, or was on Mo or a silicide.", "A random 162 steps were searched again on PET-MAD alone, about three times as hard and from another seed. In rev-vdW-DF2 its top was over 0.1 eV lower (about 14% of a typical barrier) in 24, and that much higher in 11. Only 10 of the lower ones were converged saddles that lead to the products, and those were at most 0.5 eV lower.", "As a test of the program alone, VASP made r²SCAN+rVV10 single points on the same structures for 1099 steps of smaller fragments without spin. Its barriers differed from our DFT code's by a mean 0.004 eV (0.6% of their mean size), and by at most 0.03."], "outcome": "The top is a saddle that was converged on DFT's forces, with a negative curvature along its mode. DFT relaxations from its two sides gave the structures before and after it. Those could stop at 0.05 eV/Å, so either may be a shelf and no true minimum.", "top_above_the_reactants_eV": {"rev-vdW-DF2": 0.08, "r²SCAN+rVV10": 0.02, "optB88-vdW": 0.12, "RPBE": 0.28, "range": "0.26 eV, 208% of their mean size (0.10 eV without RPBE)"}, "top_above_the_free_molecule_eV": {"rev-vdW-DF2": -0.16, "r²SCAN+rVV10": -0.3, "optB88-vdW": -0.19, "RPBE": 0.39, "range": "0.69 eV, 265% of their mean size (0.14 eV without RPBE)", "signs": "differ, but only by RPBE's"}, "reaction_energy_eV": {"rev-vdW-DF2": -1.28, "r²SCAN+rVV10": -1.62, "optB88-vdW": -1.14, "RPBE": -0.92, "range": "0.70 eV, 56% of their mean size (0.48 eV without RPBE)", "signs": "agree"}, "rates": {"about": "By transition-state theory, at kT/h over the highest in free energy of the top and the two sides, with no tunnelling, diffusion or count of equivalent paths. Where two fragments meet, a constant is per site, and is to be multiplied by both coverages. The adsorbate's atoms vibrate harmonically on a rigid slab, with imaginary modes and those under 50 cm⁻¹ raised to that, which understates the entropy of what is loosely bound.", "°C": [200, 300, 400], "forward": {"rev-vdW-DF2_zero_point_change_to_the_top_eV": -0.02, "rev-vdW-DF2_prefactor_over_the_top_at_300_°C_per_s": "3.3e+11", "log10_rate_constant_per_s": {"rev-vdW-DF2": [10.9, 11.0, 11.1], "r²SCAN+rVV10": [11.5, 11.5, 11.5], "optB88-vdW": [10.5, 10.7, 10.8], "RPBE": [8.8, 9.3, 9.6], "range": [2.7, 2.2, 1.9], "range_without_RPBE": [1.0, 0.8, 0.7]}}, "backward": {"rev-vdW-DF2_zero_point_change_to_the_top_eV": 0.02, "rev-vdW-DF2_prefactor_over_the_top_at_300_°C_per_s": "7.0e+12", "log10_rate_constant_per_s": {"rev-vdW-DF2": [-1.8, 0.7, 2.5], "r²SCAN+rVV10": [-4.8, -1.7, 0.5], "optB88-vdW": [-0.7, 1.6, 3.3], "RPBE": [-0.1, 2.1, 3.7], "range": [4.7, 3.8, 3.2], "range_without_RPBE": [4.1, 3.3, 2.8]}}, "from_the_gas": {"about": "Of an ideal gas that is trapped at every collision, and then either leaves or takes this step, on 15 sites a nm².", "collisions_per_site_and_s_at_10_Pa": [8700.0, 7900.0, 7300.0], "log10_chance_per_collision": {"rev-vdW-DF2": [-2.1, -2.2, -2.3], "r²SCAN+rVV10": [-0.7, -1.1, -1.3], "optB88-vdW": [-1.8, -2.0, -2.1], "RPBE": [-8.0, -7.1, -6.4], "range": [7.3, 6.0, 5.1], "range_without_RPBE": [1.4, 1.1, 1.0]}}}, "in_rev-vdW-DF2": {"apart": {"SiHF3*": "no bond to the slab", "SiF3*": "Si to 1 Ir", "H*": "H to 1 Ir"}, "along_the_path": {"before": {"eV_against_the_top_on_the_structures_mesh": -0.08, "parting_Si2–H3_Å": 1.47, "bonded": "no bond to the slab"}, "top": {"eV_against_the_top_on_the_structures_mesh": 0.0, "parting_Si2–H3_Å": 1.52, "bonded": "H to 1 Ir"}, "after": {"eV_against_the_top_on_the_structures_mesh": -1.11, "parting_Si2–H3_Å": 3.27, "bonded": "Si to 1 Ir; H to 1 Ir"}}, "at_the_top": {"bonds_to_the_slab_Å": {"H3–Ir(s)": [1.9]}, "own_bonds_Å": {"F1–Si2": 1.59, "Si2–H3": 1.52, "Si2–F4": 1.59, "Si2–F5": 1.59}, "bader_charge_e": -0.05, "bader_charges_e": {"F1": -0.85, "Si2": 3.1, "H3": -0.6, "F4": -0.84, "F5": -0.86}, "work_function_eV": {"clean": 4.95, "with_it": 5.1}, "d_band_centre_of_the_bonded_atoms_when_clean_eV": -2.14, "largest_move_of_a_slab_atom_Å": 0.16, "wavenumbers_cm-1": "51i 20 34 36 98 140 287 298 372 629 774 919 927 1026 1838", "structure_Å": "F1 0.00 0.00 3.00; Si2 -0.75 1.28 2.43; H3 -1.55 0.79 1.23; F4 -1.82 1.76 3.50; F5 0.33 2.44 2.31; Ir(s) -1.67 1.69 -0.44"}}, "notes": ["SiHF3* is taken as it lands from the gas, with no full bond from its Si to the slab. A form with one may be much lower, and may be the one in which it lands on another face.", "In RPBE the reactant lies above the free molecule at this structure, so that method's rates here mean little."], "run_times": ["a search for a fragment's poses with the learned potential PET-MAD (101 atoms): 387 s on 16 vCPUs (AMD EPYC).", "a search for a step's saddles with the learned potential PET-MAD (101 atoms): 1,190 s on 16 vCPUs (AMD EPYC).", "rev-vdW-DF2 search for a saddle and its ends in our DFT code, with the learned potential PET-MAD choosing the steps, 2 runs (101 atoms): 528 to 792 s each on 16 vCPUs (AMD EPYC).", "rev-vdW-DF2 relaxation of a slab in our DFT code (96 atoms): 55 s on 16 vCPUs (AMD EPYC).", "rev-vdW-DF2 single point on a slab in our DFT code, with a search for lower electronic states, 3 runs (96 to 101 atoms): 29 to 266 s each on 16 vCPUs (AMD EPYC).", "r²SCAN+rVV10 single point on a slab in our DFT code, with a search for lower electronic states, 2 runs (96 to 101 atoms): 116 to 136 s each on 16 vCPUs (AMD EPYC).", "optB88-vdW single point on a slab in our DFT code, with a search for lower electronic states, 2 runs (96 to 101 atoms): 31 to 36 s each on 16 vCPUs (AMD EPYC).", "RPBE single point on a slab in our DFT code, with a search for lower electronic states, 2 runs (96 to 101 atoms): 21 to 39 s each on 16 vCPUs (AMD EPYC).", "searches for saddles and their ends with a learned potential, and not DFT (101 atoms): 6 s on one shared H100.", "rev-vdW-DF2 force constants of an adsorbate by finite differences in our DFT code (101 atoms): 563 s on 16 vCPUs (AMD EPYC)."]}